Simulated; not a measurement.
{"formula": "MnTi2Se6", "space_group": "C2/m", "property": "relaxed structure and formation energy", "method": {"name": "r²SCAN+rVV10", "program": "dft", "known_error": "On layered crystals in our tests, it missed measured formation enthalpies by 0.08 eV per atom and volumes by 1.9% on average. Its competing phases and elements may have used any of our builds. Put on one zero, their energies agreed within 0.13 meV per atom in nine of ten, but about one magnetic run in fifty ended in another state."}, "notes": ["A learned potential took the relaxation's first steps, and DFT finished it. No distortion of lower symmetry was looked for, except any that an order of spins or orbitals brings, so the crystal may be unstable against one.", "The hull is built from a list of measured and predicted phases of these elements, in the same method. Most of those were relaxed by a learned potential and then loosely by DFT, which in a few left the potential's cell as it was.", "In our tests the cohesive energies of 22 transition metals missed by 0.4 eV per atom on average, and a compound carries its elements' errors in proportion.", "The states at the Fermi level are averaged over about 0.1 eV.", "A label such as Se1 counts that element's sites, in the structure's order.", "The formation energy is relative to antiferromagnetic δ-Mn (lower in r²SCAN+rVV10 than its usual form), ω-Ti (lower in r²SCAN+rVV10 than its usual form) and trigonal Se.", "Our list of phases has no other structure of this formula, so none was compared.", "Without a U, r²SCAN+rVV10 can turn an insulating sulfide or selenide with moments into a metal, as r²SCAN did GaV₄S₈ in our tests, though most such metals had no gap in HSE06 either.", "r²SCAN+rVV10 can give a metal moments that are too large, or that the real one lacks, and can choose the wrong order."], "caution": "Some of these results are doubtful; see the notes after them.", "structure": {"cell": {"a": 13.556, "b": 3.545, "c": 8.638, "beta": 108.38}, "sites": [["Mn", "2a", 0, 0, 0], ["Ti", "4i", 0.3331, 0, 0.6655], ["Se", "4i", 0.0268, 0, 0.299], ["Se", "4i", 0.3065, 0, 0.3606], ["Se", "4i", 0.3663, 0, 0.9721]], "relaxed_in": "r²SCAN+rVV10", "before_relaxation": {"source": "a calculated one from the Alexandria database", "space_group": "C2/m", "cell": {"a": 14.623, "b": 3.513, "c": 9.195, "beta": 114.68}, "sites": [["Mn", "2a", 0, 0, 0], ["Ti", "4i", 0.3337, 0, 0.6691], ["Se", "4i", 0.03, 0, 0.2872], ["Se", "4i", 0.3025, 0, 0.3721], ["Se", "4i", 0.3722, 0, 0.9658]]}}, "values": {"formation_energy_eV_per_atom": -1.081, "energy_above_hull_meV_per_atom": 16, "cohesive_energy_eV_per_atom": 4.36, "band_gap_eV": 0.0, "states_at_fermi_level_per_eV_per_atom": 0.2, "unenhanced_sommerfeld_coefficient_mJ_per_K2_per_mol_of_atoms": 0.47, "density_g_per_cm3": 5.27, "volume_Å3_per_atom": 21.88, "magnetic_order": "ferromagnetic", "kind_of_order_is_decided_in_this_method": false, "net_moment_μB_per_formula_unit": 3.05, "dimensions_of_bonding": 2, "is_polar": false, "nearest_neighbours_Å": {"Mn–Se": 2.49, "Ti–Se": 2.54}, "neighbours": {"Mn": "6 Se at 2.49 Å [MnSe₆ octahedron]", "Ti": "6 Se (4 at 2.54 and 2 at 2.55 Å) [TiSe₆ octahedron]", "Se1": "1 Mn at 2.49 Å and 2 Ti at 2.54 Å", "Se2": "3 Ti (1 at 2.54 and 2 at 2.55 Å)", "Se3": "2 Mn at 2.49 Å and 1 Ti at 2.54 Å"}, "shortest_distances_of_other_pairs_Å": {"Ti–Ti": 3.51, "Mn–Ti": 3.53, "Mn–Mn": 3.54}, "lowest_mixture_of_other_formulas": [{"formula": "TiSe2", "space_group": "P-3m1", "share_of_atoms": 0.667, "formation_energy_eV_per_atom": -1.304, "structure_is_from": "the Materials Project"}, {"formula": "MnSe2", "space_group": "P-3m1", "share_of_atoms": 0.333, "formation_energy_eV_per_atom": -0.685, "structure_is_by_analogy": true}], "energy_above_that_mixture_meV_per_atom": 16}, "notes_on_the_results": {"notes": ["Through its 6 Se, Mn shares edges with 2 Mn and 4 Ti. Through its 6 Se, Ti shares edges with 2 Mn and 4 Ti.", "The strongest bonds, judged by their lengths, form layers, and the shortest contact between those is Se–Se at 3.65 Å.", "The MnSe₂ in the mixture lies 50 meV per atom below a measured form, which is in space group Pa-3 (COD 1010097).", "The magnetic order is undecided, since the lowest states are too close to rank with confidence.", "It has no gap, as the valence and conduction bands overlap, by at least 0.35 eV."]}, "run_times": {"relaxation_and_ground_state": ["The learned potential PET-OMat, first guess at the structure, which DFT may not use (9 atoms): 10 s on 4 vCPUs (AMD EPYC).", "r²SCAN+rVV10 single point (9 atoms, 60 k-points, spin-polarised): 17 s on 4 vCPUs (AMD EPYC).", "r²SCAN+rVV10 single point, 16 runs (spin-polarised, light settings): from 9 s (9 atoms, 200 k-points) to 56 s (36 atoms, 48 k-points) on 16 vCPUs (AMD EPYC), summing to 5.5 min.", "r²SCAN+rVV10 relaxation, 6 runs (spin-polarised): from 20 s (9 atoms, 480 k-points, 2 steps) to 2.3 min (36 atoms, 160 k-points, 4 steps) on 16 vCPUs, summing to 5.4 min.", "r²SCAN+rVV10 single point with band energies, 3 runs (9 atoms, 640 k-points, spin-polarised): from 28 s (bands at 26 k-points) to 40 s (bands at 320 k-points) on 16 vCPUs (AMD EPYC), summing to 1.7 min.", "Together these used 3.4 vCPU-hours."]}}